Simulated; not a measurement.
{"formula": "Sc6AuSb2", "space_group": "P-62m", "property": "magnetic ground state among collinear orders", "method": {"name": "r²SCAN", "program": "dft", "known_error": "On metals with no moment on V to Ni or in an f shell in our tests, it told rightly whether a magnet has a net moment or is an antiferromagnet in 4 of 7, gave moments to 7 of 18 that have no magnetic order, and made weak magnets' moments several times too large. Its competing phases and elements may have used any of our builds. Put on one zero, their energies agreed within 0.13 meV per atom in nine of ten, but about one magnetic run in fifty ended in another state."}, "notes": ["The moments are spins alone, and a site's is that within a sphere whose radius is about 0.4 of its atom's shortest bond.", "A label such as Sc1 counts that element's sites, in the structure's order.", "The values with spin–orbit coupling rest on a further run, with no atom moved and the spins started along c. All the others leave it out.", "The polarisation is averaged over about 0.1 eV.", "r²SCAN can give a metal moments that are too large, or that the real one lacks, and can choose the wrong order."], "caution": "Some of these results are doubtful; see the notes after them.", "structure": {"cell": {"a": 7.715, "c": 4.015}, "sites": [["Sc", "3f", 0.4037, 0, 0], ["Sc", "3g", 0.7542, 0, 0.5], ["Au", "1a", 0, 0, 0], ["Sb", "2d", "1/3", "2/3", 0.5]], "relaxed_in": "r²SCAN", "starting_structure": "a calculated one from the Alexandria database"}, "values": {"magnetic_order": "ferromagnetic", "kind_of_order_is_decided_in_this_method": true, "net_moment_μB_per_formula_unit": 5.37, "magnetisation_T": 0.3, "site_moments_μB": {"Sc1": 0.57, "Sc2": 0.43, "Au": 0.09, "Sb": -0.04}, "spin_polarisation_at_fermi_level_percent": 40, "with_spin_orbit": {"sizes_of_spin_moments_μB": {"Sc": {"from": 0.43, "to": 0.57}}, "net_spin_moment_μB_per_formula_unit": 5.36}, "without_it_on_the_same_k_points": {"sizes_of_spin_moments_μB": {"Sc": {"from": 0.44, "to": 0.58}}, "net_spin_moment_μB_per_formula_unit": 5.42}, "list_of_orders": [{"order": "parallel spins", "energy_meV_per_magnetic_atom": 0}, {"order": "spins opposed in none of the Sc1–Sc1 pairs at 4.02 Å and 2/3 of the Sc2–Sc2 pairs at 5.14 Å (0.3 μB on only 2/3 of the Sc)", "energy_meV_per_magnetic_atom": 26}, {"order": "spins opposed in all of the Sc1–Sc1 pairs at 4.02 Å (0.2 μB on only half of the Sc)", "energy_meV_per_magnetic_atom": 53}]}, "ground_state": {"method": "r²SCAN", "program": "dft", "energy_above_hull_meV_per_atom": 35}, "notes_on_the_results": {"notes": ["By their coarse meshes of k-points, the list's energies can be several meV off.", "This is the lowest state found from ten collinear starts. The list's distances and energies, per Sc, are from rougher runs with fewer k-points, on the structure relaxed from parallel spins. With the two compared states relaxed and with the full k-points, the best other state lies 19.9 meV per Sc higher. The list leaves out the state without moments, which lies at +55."]}}